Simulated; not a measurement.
{"formula": "In2S3", "space_group": "Imm2", "property": "Pockels effect", "method": {"name": "r²SCAN perturbation theory for χ⁽²⁾, the Raman tensors and the Born charges, and r²SCAN+rVV10 finite displacements for the vibrations at Γ, in a clamped cell at 0 K and at low optical frequency", "program": "The DFT code, with our own scripts for combining those by Veithen, Gonze and Ghosez's formula", "known_error": "In our tests on three crystals whose gaps in r²SCAN are under 1.5 eV, CdSe's r was 0.9 times the measured one, GaAs's 1.4 times, and CuCl's had the wrong sign."}, "notes": ["r is in Voigt's notation, with x, y and z along a, b and c. Symmetry gives the entries that aren't listed, and all change sign in the inverted crystal.", "Each largest value is over all polarisations of the light and directions of the field. The field's sense, which isn't given, is the one that makes r positive, and its parts' signs follow that.", "A field E changes the refractive index n by −n³rE/2.", "The remaining notes are on the crystal's structure and ground state.", "The gap in r²SCAN+rVV10 is typically 20 to 30% too narrow, by our tests."], "values": {"largest_r_pm_per_V": 16.3, "largest_n3r_pm_per_V": 213, "largest_n3r_over_the_permittivity_along_the_field_pm_per_V": 12.6, "of_the_largest_r": {"light_polarised": "at θ = 45° from z and φ = 0° from x", "field": "at θ = 82° from z and φ = 0° from x", "electrons_part_pm_per_V": 3.63, "ions_part_pm_per_V": 12.6, "clamped_permittivity_along_the_field": 18.8, "vibrations_that_give_most": [{"frequency_cm-1": 45, "part_pm_per_V": 13.2, "kinetic_energy": "90% on S"}]}, "of_the_largest_n3r_over_the_permittivity": {"light_polarised": "at θ = 49° from z and φ = 0° from x", "field": "at θ = 41° from z and φ = 0° from x", "refractive_index": 2.359, "r_pm_per_V": 12.4, "electrons_part_pm_per_V": 4.03, "ions_part_pm_per_V": 8.36, "clamped_permittivity_along_the_field": 12.9, "vibrations_that_give_most": [{"frequency_cm-1": 45, "part_pm_per_V": 8.78, "kinetic_energy": "90% on S"}]}, "r_pm_per_V": {"r51": 16.1, "r13": 3.65, "r23": -3.15, "r42": -3.08, "r33": 0.83}, "electrons_parts_pm_per_V": {"r51": 3.34, "r13": 3.24, "r23": -2.52, "r42": -2.63, "r33": 1.44}, "ions_parts_pm_per_V": {"r51": 12.8, "r13": 0.41, "r23": -0.64, "r42": -0.45, "r33": -0.61}, "refractive_indices_for_light_polarised": {"along a": 2.375, "along b": 2.392, "along c": 2.339}}, "measured": ["Measured on In2S3 (γ, P-3m1): refractive index 3.06 (300 K, As-doped).", "Measured on In2S3 (γ, P-3m1): refractive index 2.84 (300 K, Sb-doped)."], "structure": {"cell": {"a": 3.944, "b": 11.964, "c": 5.482}, "sites": [["In", "4d", 0, 0.1565, 0], ["S", "2a", 0, 0, 0.2718], ["S", "4d", 0, 0.3409, 0.2165]], "relaxed_in": "r²SCAN+rVV10", "starting_structure": "a calculated one from the Alexandria database"}, "ground_state": {"method": "r²SCAN+rVV10", "program": "dft", "energy_above_hull_meV_per_atom": 69, "magnetic_order": "none"}, "notes_on_the_results": {"notes": ["The electrons' response keeps r²SCAN's own gap, which is about 1.2 eV on its k-mesh, though a mesh can miss the band edges. The cell is clamped, as above its acoustic resonances, so the part that a piezoelectric strain adds is left out.", "An assumed error of 0.06 eV/Å² in the force constants could change the largest r by about 3.07 pm/V.", "The product n³r is largest for about the same light and field as r.", "An assumed error of 0.06 eV/Å² in the force constants could change the r in the largest n³r over the permittivity by about 2.05 pm/V.", "The remaining notes are on the crystal's structure and ground state.", "The crystal lies 69 meV per atom above another structure of this formula, a measured one (COD 4000813) in space group I4_1/amd."]}, "run_times": {"this_property": ["r²SCAN DFPT Raman tensors and χ⁽²⁾ with their ground state (5 atoms, 72 k-points, 576-point k-mesh for the density and further k-points of its own for the field's response): 3.5 min on 16 vCPUs (Intel Xeon).", "r²SCAN+rVV10 finite-difference Γ-point phonons with their ground state, 2 runs (5 atoms): 38 s (200 k-points) and 82 s (648 k-points) on 16 vCPUs (Intel Xeon).", "r²SCAN DFPT permittivity and Born charges with their ground state (5 atoms, 200 k-points, further k-points of its own for the field's response): 35 s on 16 vCPUs (Intel Xeon).", "Together these used 98 vCPU-minutes."]}}